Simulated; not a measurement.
{"formula": "Ba2CeBr8", "space_group": "C2/m", "property": "spin–orbit splittings at the band edges", "method": {"name": "r²SCAN with spin–orbit coupling", "program": "dft", "known_error": "In our tests on 11 semiconductors with no atom heavier than tellurium, r²SCAN's split-off energies were typically 5% under the measured ones (in Carrier and Wei, arXiv:cond-mat/0403409), while its gaps are usually too narrow, and its spin splittings have had only one test against measurement (Sakano et al., arXiv:1205.3005)."}, "notes": ["The bands, and so the gap, were made self-consistent with spin–orbit coupling, with no atom moved.", "The crystal has an inversion, which with time reversal keeps every level twofold, so no band's spins are split.", "Coordinates of k are in the reciprocal axes of the conventional cell.", "The remaining notes are on the crystal's structure and ground state.", "r²SCAN leaves the 4f electron of trivalent Ce at the Fermi level, which can make an insulator a metal. A partly filled 4f shell has several states in r²SCAN, and a calculation can end in one that is up to 0.1 eV per atom above the lowest."], "caution": "The crystal's structure or ground state is in some doubt; see the notes after the results.", "structure": {"cell": {"a": 16.054, "b": 6.826, "c": 7.962, "beta": 95.23}, "sites": [["Ba", "4i", 0.1416, 0, 0.5598], ["Ce", "2a", 0, 0, 0], ["Br", "4i", 0.1713, 0, 0.9711], ["Br", "4i", 0.3141, 0, 0.4128], ["Br", "8j", 0.0192, 0.2568, 0.2719]], "relaxed_in": "r²SCAN+rVV10", "starting_structure": "a calculated one from the Alexandria database"}, "values": {"r²SCAN_gap_without_the_coupling_eV": 1.04, "r²SCAN_gap_with_the_coupling_eV": 0.97, "valence_top_at": "zone-boundary point k = (1, 0, 0)", "conduction_bottom_at": "near k = (0.94, 0.39, 0)", "valence_spin_splitting_meV": 0, "valence_spin_splitting_coefficient_α_eV_Å": 0, "conduction_spin_splitting_meV": 0, "conduction_spin_splitting_coefficient_α_eV_Å": 0}, "ground_state": {"method": "r²SCAN+rVV10", "program": "dft", "energy_above_hull_meV_per_atom": 108, "magnetic_order": "none"}, "notes_on_the_results": {"notes": ["Without the coupling, the conduction edge at Γ has three levels within 196 meV. With it, the second pair of levels there lies 213 meV higher than the first, and the third 280 meV higher. The closest fit to one threefold level has a split-off energy of 181 meV. That doesn't count as a value, since they may be unrelated f levels of Ce.", "Without the coupling, the valence edge isn't a threefold level that lies clear of the other bands, so it gets no split-off energy.", "The remaining notes are on the crystal's structure and ground state.", "At its size, the gap in r²SCAN+rVV10 is typically 20 to 40% too narrow, by our tests, and can be under half the real one.", "Its Ce comes out tetravalent, with no moment, which is doubtful in a compound without N, O, F or Cl: in our tests Ce was trivalent in all 30 such compounds that had a gap and a measured structure, though most of their formulas ask for that. So the real crystal, if it exists, may have moments on Ce, and then a narrower gap or none, whatever the method's usual error."]}, "run_times": {"this_property": ["r²SCAN single point, 2 runs (11 atoms): 15 s (100 k-points) and 19 s (30 k-points) on 4 vCPUs (Intel Xeon).", "r²SCAN single point with band energies (11 atoms, 30 k-points, bands at 64 k-points): 11 s on 16 vCPUs (Intel Xeon).", "r²SCAN single point with band energies (11 atoms, 30 k-points, bands at 12 k-points): 25 s on 4 vCPUs (Intel Xeon).", "r²SCAN+SOC single point with band energies (11 atoms, 30 k-points, with a search for the band edges over many further k-points): 21 s on 16 vCPUs (Intel Xeon).", "Together these used 12 vCPU-minutes."]}}